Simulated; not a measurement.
{"formula": "YMgCu4", "space_group": "F-43m", "property": "dilute substitutional solute", "of": {"solute": "Sn"}, "method": {"name": "r²SCAN supercell, relaxed in a fixed cell and corrected for its strain", "program": "dft", "known_error": "In pure non-magnetic metals, plain r²SCAN missed 22 measured heats of solution by 0.13 eV on average and up to 0.5, 32 changes of volume by 0.6 Å³ and up to 3.8, with transition metals' the worst, and 18 bindings with a vacancy by 0.07 eV and up to 0.2, and all three heats at saturation were 0.3 to 0.7 eV too high; no compound was checked."}, "notes": ["One atom of Sn took the place of one of Mg or Cu or Y in a supercell of 48 atoms that repeats every 10.1 Å, and the atoms were relaxed in the fixed cell. Each of three unlike sites was calculated."], "structure": {"cell": {"a": 7.169}, "sites": [["Y", "4a", 0, 0, 0], ["Mg", "4c", 0.25, 0.25, 0.25], ["Cu", "16e", 0.6236, 0.6236, 0.6236]], "relaxed_in": "r²SCAN", "starting_structure": "a calculated one from the Materials Project"}, "values": {"replaces": "Mg", "heat_of_solution_from_its_element_eV": -0.73, "chemical_potential_of_the_replaced_atom_for_that_heat_from_its_element_eV": -0.33, "heat_of_solution_at_saturation_eV": 0.53, "change_of_volume_Å3_per_solute_atom": 1.2}, "ground_state": {"method": "r²SCAN", "program": "dft", "energy_above_hull_meV_per_atom": 0, "magnetic_order": "none"}, "notes_on_the_results": {"notes": ["Its heat of solution on Mg is −0.73 eV, counted from grey Sn (space group Fd-3m), so dissolving it gives off heat. That is for the growth of the host that favours the solute most, with a chemical potential, counted from the element at 0 K, of −0.33 eV for Mg, in equilibrium with solid YCu₂ from the Materials Project and solid YCu₅ from the Materials Project. The heat would be −0.42 eV on Cu and 0.27 eV on Y, in the growth that favours each. So those differences needn't be site preferences. The Sn prefers the site of Mg to that of Cu by 0.42 eV where the host is grown poorest in Mg, the site of Mg to that of Cu by 0.06 eV where it is poorest in Cu, and the site of Mg to that of Cu by 0.32 eV where it is poorest in Y. At saturation the heat on Mg is 0.53 eV, with chemical potentials, counted from the elements at 0 K, of −1.20 eV for Sn and −0.26 eV for Mg, in equilibrium with solid YMg₂Cu₉ from the Materials Project, solid YCuSn from our own calculations and solid YCu₅ from the Materials Project. That heat depends on how stable solid YCuSn really is, for which only a predicted structure was used. The higher the heat at saturation, the less dissolves. r²SCAN puts grey tin about 0.1 eV too low beside the metal, which raises a heat that is counted from it.", "With the Sn on Mg, relaxing moves the nearest atoms: 12 Cu by 0.03 Å outwards; 4 Y by 0.03 Å outwards. The Sn stays on the site, and as nearest neighbours has 12 Cu at 3.00 Å and 4 Y at 3.14 Å. By the cell's stress and the host's bulk modulus, each atom of Sn would swell the crystal by 1.2 Å³, or 8% of a mean atom's volume. This state has no moments, and no run started with one on the solute.", "On Cu the Sn would change the volume by +12.9 Å³, and has 6 Cu at 2.62 Å, 3 Mg at 3.01 Å and 3 Y at 3.10 Å. On Y it would change the volume by −5.4 Å³, and has 12 Cu at 2.96 Å and 4 Mg at 2.99 Å.", "No site between the atoms was calculated. Each cell was relaxed again after the Sn had been pushed 0.3 Å off its place, so that no symmetry could hold it. That gained no more than 0.02 eV. A lower form may still have been missed. Zero-point motion and the entropy of vibrations are left out."]}, "run_times": {"this_property": ["Choice of a supercell: 3 s on 16 vCPUs (AMD EPYC).", "r²SCAN single point, 3 runs (6 atoms, 12×12×12 k-mesh): 17 to 19 s each on 4 vCPUs (Intel Xeon), summing to 53 s.", "r²SCAN single point, 6 runs (48 atoms): from 37 s (3×3×3 k-mesh, spin-polarised) to 2.0 min (6×6×6 k-mesh) on 16 vCPUs (Intel Xeon), summing to 7.4 min.", "r²SCAN relaxation in a fixed cell, 9 runs (48 atoms, 3×3×3 k-mesh): from 18 s (3 steps) to 2.2 min (4 steps) on 16 vCPUs (Intel Xeon), summing to 7.9 min.", "Together these used 4.2 vCPU-hours.", "Its runs, timed or not, include those on the perfect crystal, but not any shared ones behind its elements' energies and its competing phases."]}}